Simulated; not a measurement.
{"formula": "TbS2", "space_group": "P4/nmm", "property": "relaxed structure and formation energy", "method": {"name": "r²SCAN", "program": "our DFT code", "known_error": "On compounds of trivalent lanthanides with 4f in the core in our tests, it missed measured volumes by 1.5% and five formation enthalpies by 0.1 eV per atom on average. Its competing phases and elements may have used any of our builds. Put on one zero, their energies agreed within 0.13 meV per atom in nine of ten, but about one magnetic run in fifty ended in another state."}, "notes": ["A learned potential took the relaxation's first steps, and DFT finished it. No distortion of lower symmetry was looked for, except any that an order of spins or orbitals brings, so the crystal may be unstable against one.", "The hull is built from a list of measured and predicted phases of these elements, in the same method. Most of those were relaxed by a learned potential and then loosely by DFT, which in a few left the potential's cell as it was.", "The states at the Fermi level are averaged over about 0.1 eV.", "A label such as S1 counts that element's sites, in the structure's order.", "The formation energy is relative to hcp Tb (taken without spin, though weak 5d moments would lower that metal by about 20 meV per atom in r²SCAN with 4f frozen) and orthorhombic S₈.", "A real form can lie above another if it is made at high pressure or temperature. DFT can also misrank two forms, as r²SCAN puts rutile above anatase, and hcp Co above bcc.", "Tb is calculated as trivalent, with its 4f electrons held in the core, so their moment and levels are left out. Its PAW file is pslibrary's, regenerated with an added f projector that was set by agreement with VASP.", "Holding 4f in the core leaves false steps in formation energy from one lanthanide to the next. The energy above the hull mostly cancels these steps. A frozen 4f shell overstates the lanthanides' contraction."], "values": {"formation_energy_eV_per_atom": -1.943, "energy_above_hull_meV_per_atom": 73, "band_gap_eV": 0.0, "states_at_fermi_level_per_eV_per_atom": 0.13, "unenhanced_sommerfeld_coefficient_mJ_per_K2_per_mol_of_atoms": 0.31, "density_g_per_cm3": 6.21, "volume_Å3_per_atom": 19.88, "magnetic_order_without_4f_moments": "none", "dimensions_of_bonding": 3, "is_polar": false, "nearest_neighbours_Å": {"S–S": 2.74, "Tb–S": 2.84}, "neighbours": {"Tb": "9 S (4 at 2.84, 1 at 2.86 and 4 at 2.91 Å)", "S1": "4 S at 2.74 Å and 4 Tb at 2.91 Å", "S2": "5 Tb (4 at 2.84 and 1 at 2.86 Å)"}, "shortest_distances_of_other_pairs_Å": {"Tb–Tb": 3.87}, "lowest_mixture_of_other_formulas": [{"formula": "Tb2S3", "space_group": "Pnma", "share_of_atoms": 0.833, "formation_energy_eV_per_atom": -2.41, "structure_is_from": "the Materials Project"}, {"formula": "S", "share_of_atoms": 0.167}], "energy_above_that_mixture_meV_per_atom": 66}, "structure": {"origin_choice": 2, "cell": {"a": 3.872, "c": 7.958}, "sites": [["Tb", "2c", 0.25, 0.25, 0.2734], ["S", "2a", 0.75, 0.25, 0], ["S", "2c", 0.25, 0.25, 0.6323]], "relaxed_in": "r²SCAN", "before_relaxation": {"source": "a calculated one from the Materials Project", "space_group": "P4/nmm", "origin_choice": 2, "cell": {"a": 3.866, "c": 7.973}, "sites": [["Tb", "2c", 0.25, 0.25, 0.2734], ["S", "2a", 0.75, 0.25, 0], ["S", "2c", 0.25, 0.25, 0.6321]]}}, "notes_on_the_results": {"notes": ["Through its 9 S, Tb shares faces with 4 Tb, edges with 8 Tb, and corners with 4 Tb.", "The crystal lies 73 meV per atom above another structure of this formula, one from the Materials Project in space group P2_1/c. That structure has a formation energy of −2.016 eV per atom and 20.3 Å³ per atom, and is listed with 12 atoms in its primitive cell. On its own mesh of k-points, that structure's gap is 0.6 eV in r²SCAN (a full calculation, which looks between those k-points, may find it up to 1 eV narrower, or closed). The Materials Project or the COD lists a sample in that space group.", "The relaxed crystal is itself among the listed phases, one from the Materials Project, and the Materials Project or the COD lists a sample in its space group.", "No lower state came from starting with parallel spins."]}, "run_times": {"relaxation_and_ground_state": ["The learned potential PET-OMat, first guess at the structure, which DFT may not use (6 atoms): 13 s on 4 vCPUs (AMD EPYC).", "Our DFT code, r²SCAN single point, 5 runs (6 atoms): from 6 s (294 k-points, light settings) to 9 s (810 k-points) on 4 vCPUs (AMD EPYC), summing to 39 s.", "Our DFT code, r²SCAN relaxation (6 atoms, 300 k-points, 6 steps): 12 s on 4 vCPUs (AMD EPYC).", "Our DFT code, r²SCAN relaxation (6 atoms, 810 k-points, 4 steps): 8 s on 16 vCPUs (AMD EPYC).", "Our DFT code, r²SCAN single point with band energies (6 atoms, 384 k-points, bands at 186 k-points): 11 s on 4 vCPUs (AMD EPYC).", "Together these used 7.1 vCPU-minutes."]}}